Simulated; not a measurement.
{"material": "amorphous SiO₂/largely crystalline HfO₂ with an oxide layer of Ag", "family": "dipole layers between amorphous silica and largely crystalline hafnia", "design": {"dopant": "Ag", "codopant": null, "share": 50}, "added_cations_1e14_per_cm2": {"Ag": 7.26}, "method": "Learned potentials made this structure. NEP89 quenched the two films, and PET-MAD relaxed them, and then, with every mass set to 25 u, melted the middle of the stack at 5000 K, held it at 3200 K for 4.5 ps, cooled it to 1400 K in 9 ps and then to 100 K, and relaxed it. r²SCAN at 500 eV (PAW, Γ point, dipole correction) then relaxed it for up to 12 steps, towards 0.12 eV/Å. Atoms tagged 0 stayed where the potentials put them, and those tagged 2 moved as one body. The undoped stacks' and crystalline oxides' values were calculated beforehand in the DFT code, with the same PAW files. A threshold shift is the vacuum step of a blank, which is the same stack with a layer of HfO₂, less this stack's.", "check_against_measurements": "This method missed its check: for six elements, differences between mean shifts were 0.32 V off, where 0.25 was allowed and predicting no change gives 0.44. That supports a large change's direction, and not its size. The other quantities are unchecked. No measured shift was compared for Ag.", "limits": "There is no silicon channel, gate metal or fixed charge, and the layer was put at the interface by hand. The potentials have no explicit long-range electrostatics. PET-MAD's energies favour large dipoles more than r²SCAN's do, so it probably exaggerates differences between layers. The slab's free faces can set its gap. The melt's height is fixed by an assumed volume for each oxide, which the added thickness mostly repeats.", "note": "This is one small glass. Its step scatters from glass to glass by 0.6 to 1.2 V, depending on the layer, so only the mean of many is a prediction. A state's shares are as the DFT code divides it among the atoms, and another division would give other shares.", "zero_of_the_shifts": "The blank only adds HfO₂ to HfO₂, which should shift nothing, yet its vacuum step lies 0.26 ± 0.05 V from that of the stack with no layer, for an unknown cause. So the zero of these shifts is unsure by about that much, and those from the blank were mostly more negative than the measured ones.", "threshold_shift_of_all_cells_V": {"mean": -0.943, "standard_error": 0.082, "cells": 121, "mean_from_the_stack_with_no_layer": -0.669}, "r2SCAN": {"vacuum_step_hafnia_less_silica_eV": -0.734, "slab_gap_eV": 1.699, "highest_filled_state_shares": {"O": 0.51, "Si": 0.0, "Hf": 0.03, "Ag": 0.45}, "lowest_empty_state_shares": {"O": 0.36, "Si": 0.01, "Hf": 0.03, "Ag": 0.59}, "threshold_shift_V": -0.884, "largest_force_left_eV_per_angstrom": 0.059, "dopants": {"Ag": {"effective_coordination_number": 2.49, "oxygen_bond_angstrom": 2.239, "share_of_its_oxygens_on_Si": 0.44, "share_of_its_oxygens_on_Hf": 0.62}}, "Si_O_Si_bridges": 45, "oxygens_on_one_Si": 6, "O_O_bonds": 0}, "structure_from_the_learned_potentials": {"cell_angstrom": [10.5, 10.5, 28.0], "elements": "O O O O Si O Si O O O O O Si O O Si Si Si O Si Si O O O Si O Si O O Si O O O Si O O O O O Si Si O O Si O O O O O Si Si O O O O O O Si Si O Si O O O Si Si O O Si O O Si O O Hf Hf O O O O O O O O O Hf Hf O Hf O Hf Hf Hf Hf O O Hf O Hf O O O O O O O O Hf Hf O Hf Hf Hf O O O Hf O O O O O O Hf O Hf O O O O O O Hf Hf O O O Hf O O O O Hf Hf Ag O O Ag O O Ag Ag Ag Ag Ag Ag", "tags": "101100001101111010111001000011101101111100010001011101000000111001010010112112121122211212111222212212111212222211222221211211111212212111122212111111111111", "positions_angstrom": [[3.139, 8.372, 9.867], [8.443, 6.073, 7.676], [6.144, 5.038, 12.114], [5.406, 10.214, 11.895], [9.724, 2.888, 8.157], [2.887, 0.908, 7.861], [4.263, 3.494, 6.829], [10.034, 6.24, 5.666], [0.84, 9.478, 9.887], [1.011, 1.608, 12.374], [4.219, 4.968, 6.162], [10.088, 6.502, 10.094], [3.435, 1.822, 9.083], [4.74, 6.494, 10.552], [0.924, 5.433, 12.384], [7.697, 0.242, 5.687], [2.344, 2.257, 11.843], [8.454, 5.959, 6.042], [6.706, 1.743, 10.635], [2.33, 5.051, 13.162], [5.062, 6.321, 12.15], [3.634, 6.554, 8.024], [2.22, 6.694, 5.86], [8.899, 0.774, 11.655], [1.938, 1.7, 6.775], [7.77, 4.581, 5.452], [6.352, 8.117, 5.946], [4.83, 7.526, 5.802], [7.807, 5.358, 10.087], [5.851, 0.383, 10.465], [8.305, 3.388, 11.699], [3.028, 2.708, 6.073], [8.913, 8.796, 8.85], [9.08, 5.632, 9.12], [8.655, 2.882, 6.969], [9.087, 2.057, 9.399], [5.727, 7.533, 12.979], [3.643, 5.989, 12.906], [2.366, 2.198, 10.224], [8.313, 1.992, 10.821], [7.491, 9.409, 8.33], [9.236, 10.458, 5.243], [0.541, 7.594, 7.76], [2.009, 8.928, 10.883], [6.641, 9.567, 5.214], [3.904, 3.24, 8.421], [10.012, 4.357, 8.792], [6.681, 9.786, 9.661], [6.643, 8.289, 7.529], [3.458, 6.8, 9.603], [7.754, 4.948, 11.671], [2.753, 9.766, 12.042], [7.672, 0.173, 7.321], [1.218, 7.796, 11.713], [0.144, 10.117, 7.528], [0.609, 8.67, 5.359], [5.844, 3.1, 6.658], [0.024, 8.908, 8.608], [0.727, 7.261, 6.16], [7.322, 1.73, 5.134], [0.898, 6.355, 11.047], [2.73, 3.701, 12.412], [2.17, 5.934, 10.109], [1.306, 0.767, 5.603], [0.179, 10.134, 5.898], [4.018, 0.012, 12.737], [0.671, 2.4, 7.576], [8.624, 5.833, 12.66], [3.73, 6.478, 6.426], [7.495, 7.1, 5.4], [4.545, 0.847, 9.689], [7.357, 3.101, 6.041], [8.423, 3.918, 16.169], [9.706, 1.884, 19.29], [7.342, 6.968, 22.438], [0.692, 1.54, 16.097], [2.222, 8.136, 18.248], [8.49, 1.719, 22.865], [7.671, 9.788, 18.451], [8.816, 3.47, 21.052], [4.395, 8.858, 19.27], [0.358, 10.41, 14.793], [3.239, 5.215, 22.863], [0.842, 3.466, 20.86], [0.803, 8.718, 22.818], [2.516, 9.975, 18.837], [9.903, 0.966, 13.385], [8.491, 8.717, 22.866], [5.496, 3.396, 18.752], [6.09, 3.471, 20.853], [5.757, 10.205, 18.451], [4.36, 1.385, 15.851], [2.609, 4.311, 16.542], [7.342, 3.468, 22.439], [3.245, 8.722, 22.862], [6.049, 8.72, 22.807], [4.681, 8.721, 21.332], [4.787, 5.298, 19.159], [9.933, 8.719, 21.343], [3.244, 1.719, 22.861], [8.005, 0.781, 14.286], [3.561, 3.468, 21.044], [6.177, 0.824, 16.774], [0.693, 3.381, 17.123], [2.111, 5.7, 17.951], [3.566, 6.969, 21.052], [2.516, 2.207, 15.57], [4.681, 1.72, 21.332], [7.345, 10.467, 22.439], [0.8, 1.72, 22.82], [9.933, 1.72, 21.344], [2.095, 3.467, 22.442], [7.586, 2.003, 15.776], [0.982, 0.266, 17.787], [8.814, 6.972, 21.047], [6.044, 5.219, 22.81], [2.095, 6.968, 22.443], [6.092, 6.967, 20.851], [0.844, 6.971, 20.858], [4.215, 5.776, 16.458], [3.564, 10.471, 21.045], [7.308, 3.154, 18.186], [3.737, 0.115, 17.436], [2.099, 10.468, 22.444], [10.192, 8.72, 19.226], [4.017, 6.877, 18.117], [9.817, 7.066, 16.961], [5.772, 2.614, 15.024], [4.183, 3.154, 17.218], [0.797, 5.223, 22.811], [5.568, 8.104, 17.25], [8.487, 5.221, 22.862], [4.678, 5.218, 21.334], [9.359, 3.536, 18.08], [6.049, 1.721, 22.806], [4.982, 1.535, 19.268], [9.876, 5.21, 19.09], [0.484, 6.887, 18.558], [10.099, 2.455, 14.637], [8.817, 10.468, 21.053], [0.843, 10.468, 20.863], [6.092, 10.468, 20.853], [9.48, 0.043, 18.588], [9.929, 5.222, 21.338], [6.988, 9.481, 13.584], [4.257, 10.444, 14.327], [9.189, 1.287, 16.928], [8.094, 7.024, 14.416], [2.02, 4.936, 14.733], [3.728, 1.556, 12.371], [10.238, 8.654, 15.71], [5.535, 2.971, 12.859], [7.702, 7.574, 17.127], [9.62, 4.687, 14.369], [6.428, 5.08, 16.086], [5.452, 7.695, 15.123]]}, "structure_after_r2SCAN": {"cell_angstrom": [10.5, 10.5, 28.0], "elements": "O O O O Si O Si O O O O O Si O O Si Si Si O Si Si O O O Si O Si O O Si O O O Si O O O O O Si Si O O Si O O O O O Si Si O O O O O O Si Si O Si O O O Si Si O O Si O O Si O O Hf Hf O O O O O O O O O Hf Hf O Hf O Hf Hf Hf Hf O O Hf O Hf O O O O O O O O Hf Hf O Hf Hf Hf O O O Hf O O O O O O Hf O Hf O O O O O O Hf Hf O O O Hf O O O O Hf Hf Ag O O Ag O O Ag Ag Ag Ag Ag Ag", "tags": "101100001101111010111001000011101101111100010001011101000000111001010010112112121122211212111222212212111212222211222221211211111212212111122212111111111111", "positions_angstrom": [[3.126, 8.279, 9.873], [8.443, 6.073, 7.676], [6.124, 4.878, 12.069], [5.405, 10.144, 11.84], [9.724, 2.888, 8.157], [2.887, 0.908, 7.861], [4.263, 3.494, 6.829], [10.034, 6.24, 5.666], [0.835, 9.443, 9.895], [1.009, 1.398, 12.36], [4.219, 4.968, 6.162], [10.036, 6.48, 10.117], [3.45, 1.807, 9.074], [4.678, 6.316, 10.524], [0.898, 5.368, 12.39], [7.697, 0.242, 5.687], [2.326, 2.085, 11.839], [8.454, 5.959, 6.042], [6.717, 1.717, 10.649], [2.287, 4.877, 13.131], [5.015, 6.132, 12.108], [3.634, 6.554, 8.024], [2.22, 6.694, 5.86], [8.906, 0.65, 11.546], [1.938, 1.7, 6.775], [7.77, 4.581, 5.452], [6.352, 8.117, 5.946], [4.83, 7.526, 5.802], [7.781, 5.275, 10.069], [5.862, 0.365, 10.454], [8.352, 3.306, 11.681], [3.028, 2.708, 6.073], [8.914, 8.791, 8.842], [9.053, 5.61, 9.122], [8.655, 2.882, 6.969], [9.091, 2.034, 9.374], [5.651, 7.372, 12.894], [3.622, 5.793, 12.91], [2.365, 2.062, 10.222], [8.332, 1.923, 10.798], [7.491, 9.409, 8.33], [9.236, 10.458, 5.243], [0.541, 7.594, 7.76], [1.994, 8.847, 10.865], [6.641, 9.567, 5.214], [3.904, 3.24, 8.421], [10.012, 4.357, 8.792], [6.693, 9.765, 9.661], [6.643, 8.289, 7.529], [3.414, 6.709, 9.597], [7.743, 4.836, 11.646], [2.743, 9.688, 11.995], [7.672, 0.173, 7.321], [1.192, 7.731, 11.703], [0.144, 10.117, 7.528], [0.609, 8.67, 5.359], [5.844, 3.1, 6.658], [0.024, 8.908, 8.608], [0.727, 7.261, 6.16], [7.322, 1.73, 5.134], [0.853, 6.287, 11.051], [2.646, 3.575, 12.294], [2.1, 5.871, 10.08], [1.306, 0.767, 5.603], [0.179, 10.134, 5.898], [4.028, -0.128, 12.695], [0.671, 2.4, 7.576], [8.612, 5.71, 12.639], [3.73, 6.478, 6.426], [7.495, 7.1, 5.4], [4.588, 0.854, 9.648], [7.357, 3.101, 6.041], [8.432, 3.436, 16.083], [9.736, 1.34, 19.152], [7.346, 6.419, 22.289], [0.72, 1.037, 15.986], [2.234, 7.612, 18.084], [8.494, 1.17, 22.717], [7.702, 9.257, 18.287], [8.82, 2.921, 20.904], [4.394, 8.329, 19.127], [0.434, 9.946, 14.63], [3.243, 4.666, 22.714], [0.846, 2.917, 20.711], [0.807, 8.169, 22.67], [2.547, 9.441, 18.685], [9.926, 0.534, 13.263], [8.495, 8.168, 22.717], [5.535, 2.86, 18.632], [6.094, 2.922, 20.704], [5.788, 9.673, 18.311], [4.41, 0.953, 15.802], [2.603, 3.816, 16.433], [7.346, 2.92, 22.29], [3.249, 8.173, 22.713], [6.053, 8.171, 22.658], [4.685, 8.172, 21.184], [4.805, 4.748, 19.025], [9.937, 8.17, 21.195], [3.248, 1.17, 22.713], [8.054, 0.223, 14.159], [3.565, 2.92, 20.896], [6.225, 0.331, 16.662], [0.701, 2.869, 17.008], [2.146, 5.154, 17.887], [3.57, 6.42, 20.904], [2.526, 1.765, 15.47], [4.685, 1.172, 21.184], [7.349, 9.918, 22.29], [0.804, 1.171, 22.672], [9.937, 1.171, 21.196], [2.099, 2.918, 22.294], [7.668, 1.498, 15.643], [1.014, -0.268, 17.624], [8.818, 6.423, 20.899], [6.048, 4.67, 22.661], [2.099, 6.42, 22.295], [6.096, 6.418, 20.702], [0.848, 6.422, 20.71], [4.222, 5.298, 16.34], [3.568, 9.922, 20.897], [7.342, 2.596, 18.087], [3.774, -0.413, 17.289], [2.103, 9.919, 22.296], [10.202, 8.173, 19.076], [4.025, 6.341, 18.018], [9.887, 6.572, 16.812], [5.85, 2.131, 14.934], [4.216, 2.692, 17.088], [0.801, 4.674, 22.662], [5.615, 7.585, 17.183], [8.491, 4.672, 22.714], [4.682, 4.669, 21.186], [9.373, 3.014, 17.976], [6.053, 1.172, 22.657], [4.974, 1.002, 19.116], [9.879, 4.695, 18.953], [0.511, 6.358, 18.435], [9.994, 1.956, 14.582], [8.821, 9.92, 20.904], [0.847, 9.919, 20.715], [6.096, 9.919, 20.704], [9.51, -0.495, 18.448], [9.933, 4.673, 21.19], [7.006, 9.042, 13.411], [4.27, 10.11, 14.248], [9.217, 0.743, 16.807], [8.136, 6.668, 14.47], [1.974, 4.604, 14.683], [3.712, 1.441, 12.447], [10.349, 8.19, 15.597], [5.532, 2.89, 12.929], [7.758, 7.058, 17.092], [9.657, 4.305, 14.313], [6.426, 4.618, 15.954], [5.498, 7.339, 15.064]]}, "run_times": ["melt and quench of 2 cells with the learned potential PET-MAD, 64 runs (156 atoms): 2,082 to 5,046 s each on 4 vCPUs (AMD EPYC, Intel Xeon).", "r²SCAN relaxation, 124 runs (156 atoms): 103 to 966 s each on 16 vCPUs (AMD EPYC, Intel Xeon).", "HSE06 single point, 4 runs (156 atoms): 426 to 676 s each on 16 vCPUs (AMD EPYC, Intel Xeon)."]}